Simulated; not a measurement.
{"formula": "Cu2InTe2S", "space_group": "Cc", "property": "electric field gradients and quadrupole couplings", "method": {"name": "r²SCAN+rVV10", "program": "dft", "known_error": "In our tests on 74 crystals, 83 quadrupole couplings of various elements lay typically 10% from the measured ones, and within 25% four times in five, though small ones can be far off."}, "notes": ["The gradients are for atoms at rest. Vzz is the tensor's principal value of largest size. A coupling is the size of eQVzz/h, for the isotope's tabulated quadrupole moment Q (Stone, IAEA, INDC(NDS)-0833, 2021). A site's number counts its element's sites in the structure's order.", "Spin–orbit coupling is left out, which can move the gradients at and beside In and Te. In our tests it moved some heavy elements' by next to nothing, and Bi's in Bi₂Se₃ by over half."], "caution": "Some of these results are doubtful; see the notes after them.", "values": {"sites": {"Cu1": {"Vzz_1e21_V_per_m2": -2.43, "asymmetry": 0.61, "Vzz_axis": "towards a neighbouring S", "isotope": "63Cu", "quadrupole_coupling_size_MHz": 12.9, "highest_NQR_line_MHz": 6.86}, "Cu2": {"Vzz_1e21_V_per_m2": 2.19, "asymmetry": 0.86, "Vzz_axis": "at 83° to its shortest bond (to S)", "isotope": "63Cu", "quadrupole_coupling_size_MHz": 11.7, "highest_NQR_line_MHz": 6.51}, "In": {"Vzz_1e21_V_per_m2": -3.87, "asymmetry": 0.6, "isotope": "115In", "quadrupole_coupling_size_MHz": 72.2, "highest_NQR_line_MHz": 11.7}, "Te1": {"Vzz_1e21_V_per_m2": -17.4, "asymmetry": 0.54}, "Te2": {"Vzz_1e21_V_per_m2": 18.0, "asymmetry": 0.29}, "S": {"Vzz_1e21_V_per_m2": 4.99, "asymmetry": 0.13, "isotope": "33S", "quadrupole_coupling_size_MHz": 8.37, "highest_NQR_line_MHz": 4.2}}}, "structure": {"cell": {"a": 7.157, "b": 12.413, "c": 7.079, "beta": 109.24}, "sites": [["Cu", "4a", 0, 0.0981, 0], ["Cu", "4a", 0.0495, 0.2449, 0.4636], ["In", "4a", 0.0194, 0.4012, 0.0127], ["Te", "4a", 0.3799, 0.1015, 0.095], ["Te", "4a", 0.4273, 0.4162, 0.1232], ["S", "4a", 0.3837, 0.2616, 0.6258]], "relaxed_in": "r²SCAN+rVV10", "starting_structure": "a calculated one from the Open Quantum Materials Database"}, "ground_state": {"method": "r²SCAN+rVV10", "program": "dft", "energy_above_hull_meV_per_atom": 34, "magnetic_order": "none"}, "notes_on_the_results": {"notes": ["By Löwdin's projections, Cu1's d orbitals hold 9.73 electrons, and dxy + dx²−y² − (dxz + dyz)/2 − dz² is +0.03, with z along the axis of Vzz; Cu2's d orbitals hold 9.73 electrons, and dxy + dx²−y² − (dxz + dyz)/2 − dz² is −0.01, with z along the axis of Vzz. These counts move charge from anions to cations, so they compare only between sites with like neighbours, and to about 0.03 electron. A positive imbalance makes Vzz more positive, but uneven p orbitals, which aren't counted, often outweigh it.", "At In, Te1, Te2 and S, a coarser mesh of k-points may change the gradient by up to a quarter, or by 0.04 × 10²¹ V/m² where it is small.", "Where the asymmetry is near 1, Vzz's sign and axis say little."]}, "run_times": {"this_property": ["r²SCAN+rVV10 single point with electric field gradients, 2 runs (12 atoms): 40 s (288 k-points) and 48 s (600 k-points) on 16 vCPUs (AMD EPYC).", "r²SCAN+rVV10 single point (12 atoms, 288 k-points): 42 s on 16 vCPUs (AMD EPYC).", "Together these used 35 vCPU-minutes."]}}